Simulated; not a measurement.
{"formula": "Bi2CoO5", "space_group": "C2/c", "property": "electric field gradients and quadrupole couplings", "method": {"name": "r²SCAN+U (U = 2.3 eV on Co)", "program": "dft", "known_error": "In our tests on 74 crystals, none a known magnet or with a U, 83 quadrupole couplings lay typically 10% from the measured ones, but small ones can be far off, and in four salts with nearly degenerate d orbitals Fe's Mössbauer splittings were mostly 1.6 to 3 times too large."}, "notes": ["The gradients are for atoms at rest. Vzz is the tensor's principal value of largest size. A coupling is the size of eQVzz/h, for the isotope's tabulated quadrupole moment Q (Stone, IAEA, INDC(NDS)-0833, 2021, and for Bi arXiv:2503.19488). A site's number counts its element's sites in the structure's order. The gradients are calculated with harder PAW data than usual, which can change the gradients at elements other than Bi by about a tenth.", "Spin–orbit coupling is left out, which can move the gradients at and beside Bi. In our tests it moved some heavy elements' by next to nothing, and Bi's in Bi₂Se₃ by over half.", "The gradients are those of the magnetic state, whose order, uneven filling of the orbitals or slight distortion can give a site a gradient or an asymmetry that the structure's symmetry forbids. Where it makes a site's atoms differ, the largest is given. An NQR line leaves out the hyperfine field of that order, which would split it.", "The remaining notes are on the crystal's structure and ground state.", "A non-collinear magnetic order, of which none was calculated, may be lower.", "In our tests on oxides, the gap in r²SCAN with a U missed measured ones by 0.5 eV on average, and was about as often too wide as too narrow.", "r²SCAN+U can choose the wrong magnetic order, or give one to a crystal that really has none."], "caution": "Some of these results are doubtful; see the notes after them.", "values": {"sites": {"Bi1": {"Vzz_1e21_V_per_m2": -31.1, "asymmetry": 0.49, "Vzz_axis": "at 44° to its shortest bond (to O)", "isotope": "209Bi", "quadrupole_coupling_size_MHz": 318, "highest_NQR_line_MHz": 51.9}, "Bi2": {"Vzz_1e21_V_per_m2": -11.2, "asymmetry": 0.5, "Vzz_axis": "towards a neighbouring O", "isotope": "209Bi", "quadrupole_coupling_size_MHz": 114, "highest_NQR_line_MHz": 18.7}, "Co": {"Vzz_1e21_V_per_m2": -12.9, "asymmetry": 0.73, "isotope": "59Co", "quadrupole_coupling_size_MHz": 131, "highest_NQR_line_MHz": 26.5}, "O1": {"Vzz_1e21_V_per_m2": -7.6, "asymmetry": 0.62, "isotope": "17O", "quadrupole_coupling_size_MHz": 4.7, "highest_NQR_line_MHz": 1.33}, "O2": {"Vzz_1e21_V_per_m2": -6.09, "asymmetry": 0.76, "isotope": "17O", "quadrupole_coupling_size_MHz": 3.77, "highest_NQR_line_MHz": 1.04}, "O3": {"Vzz_1e21_V_per_m2": 7.46, "asymmetry": 0.17, "isotope": "17O", "quadrupole_coupling_size_MHz": 4.62, "highest_NQR_line_MHz": 1.38}, "O4": {"Vzz_1e21_V_per_m2": -7.33, "asymmetry": 0.8, "isotope": "17O", "quadrupole_coupling_size_MHz": 4.54, "highest_NQR_line_MHz": 1.24}, "O5": {"Vzz_1e21_V_per_m2": 10.3, "asymmetry": 0.73, "isotope": "17O", "quadrupole_coupling_size_MHz": 6.38, "highest_NQR_line_MHz": 1.76}}}, "structure": {"cell": {"a": 15.696, "b": 6.93, "c": 10.835, "beta": 123.01}, "sites": [["Bi", "8f", 0.0365, 0.2309, 0.4801], ["Bi", "8f", 0.1413, 0.38, 0.8468], ["Co", "8f", 0.1974, 0.1152, 0.3059], ["O", "8f", 0.0106, 0.3614, 0.8822], ["O", "8f", 0.0957, 0.0263, 0.1154], ["O", "8f", 0.1289, 0.3063, 0.3291], ["O", "8f", 0.1837, 0.367, 0.684], ["O", "8f", 0.2125, 0.0869, 0.9321]], "relaxed_in": "r²SCAN+U (U = 2.3 eV on Co)", "starting_structure": "a calculated one from the Alexandria database"}, "ground_state": {"method": "r²SCAN+U", "program": "dft", "energy_above_hull_meV_per_atom": 133, "magnetic_order": "antiferromagnetic"}, "notes_on_the_results": {"notes": ["By Löwdin's projections, Bi1's p orbital along the axis of Vzz holds 0.62 electrons, and the two across it 0.51 each on average; Bi2's p orbital along the axis of Vzz holds 0.54 electrons, and the two across it 0.53 each on average. These counts move charge from anions to cations, so they compare only between sites with like neighbours, and to about 0.03 electron. In our tests an imbalance of under 0.2 electron followed the gradient poorly.", "Where the asymmetry is near 1, Vzz's sign and axis say little.", "The remaining notes are on the crystal's structure and ground state.", "The electrons with a U may settle in several states, and this is the lowest that a search found in this cell.", "The ground state's band edges weren't searched for again with spin–orbit coupling, so its gap with that may be too wide."]}, "run_times": {"this_property": ["r²SCAN+U single point with electric field gradients (64 atoms, 50 k-points, spin-polarised, 800 eV cutoff): 5.4 min on 32 vCPUs (AMD EPYC).", "r²SCAN+U single point (64 atoms, 50 k-points, spin-polarised): 4.1 min on 16 vCPUs (AMD EPYC).", "Together these used 4.0 vCPU-hours."]}}